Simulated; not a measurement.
{"formula": "SrSn2Se4", "space_group": "Fdd2", "property": "relaxed structure and ground state", "method": {"name": "RPBE", "program": "dft", "in_general": "The crystal is relaxed with density functional theory in a plane-wave PAW code, using RPBE, a GGA functional, with spin. DFT starts from a learned potential's guess (PET-MAD or PET-OMat) where that lies near the starting structure, and from the starting structure too where the guess goes far. A few collinear magnetic orders are tried wherever a moment survives, and the relaxation keeps the starting symmetry unless such an order lowers it. All this is at 0 K, for perfectly ordered crystals, without zero-point energy, spin–orbit coupling, a Hubbard U or long-range dispersion forces."}, "structure": {"cell": {"a": 22.328, "b": 21.982, "c": 15.965}, "sites": [["Sr", "8a", 0, 0, 0], ["Sr", "8a", 0, 0, 0.4777], ["Sr", "16b", 0.0101, 0.242, 1.0041], ["Sn", "16b", 0.063, 0.1201, 0.1985], ["Sn", "16b", 0.0712, 0.3717, 0.2925], ["Sn", "16b", 0.0966, 0.3774, 0.7934], ["Sn", "16b", 0.1197, 0.1258, 0.7627], ["Se", "16b", 0.0266, 0.3794, 0.599], ["Se", "16b", 0.038, 0.1223, 0.88], ["Se", "16b", 0.0225, 0.1231, 0.3506], ["Se", "16b", 0.0253, 0.3761, 0.0763], ["Se", "16b", 0.1162, 0.2188, 0.663], ["Se", "16b", 0.1181, 0.0352, 0.6592], ["Se", "16b", 0.1254, 0.2129, 0.1459], ["Se", "16b", 0.1312, 0.0307, 0.1515]], "relaxed_in": "RPBE", "starting_structure": "a measured one from the Crystallography Open Database", "before_relaxation": {"space_group": "Fdd2", "cell": {"a": 21.892, "b": 21.893, "c": 13.547}, "sites": [["Sr", "8a", 0, 0, 0], ["Sr", "8a", 0, 0, 0.4948], ["Sr", "16b", 0.0018, 0.2473, 0.9958], ["Sn", "16b", 0.0683, 0.1254, 0.2067], ["Sn", "16b", 0.0741, 0.3748, 0.2785], ["Sn", "16b", 0.1127, 0.3761, 0.7489], ["Sn", "16b", 0.114, 0.1246, 0.7488], ["Se", "16b", 0.0317, 0.3755, 0.6107], ["Se", "16b", 0.0337, 0.1231, 0.8794], ["Se", "16b", 0.0359, 0.127, 0.3844], ["Se", "16b", 0.0369, 0.3743, 0.0979], ["Se", "16b", 0.1205, 0.2153, 0.6332], ["Se", "16b", 0.121, 0.0355, 0.6299], ["Se", "16b", 0.1222, 0.2156, 0.1301], ["Se", "16b", 0.1227, 0.034, 0.1329]]}}, "values": {"volume_Å3_per_atom": 34.98, "density_g_per_cm3": 4.35, "formation_energy_eV_per_atom": -0.804, "band_gap_eV": 1.46, "least_direct_gap_eV": 1.46, "magnetic_order": "none"}, "measured": ["The calculation began from the structure of COD 4000406 (Assoud et al., Chemistry of Materials, 2004, doi:10.1021/cm0499242)."], "notes_on_the_results": {"notes": ["Relaxed SrSn₂Se₄: space group Fdd2, 56 atoms in the primitive cell, 34.98 Å³ per atom, 4.35 g/cm³", "Neighbours: Sr1 and Sr2 have 8 Se (6 at 3.14 to 3.42 and 2 at 3.86 to 3.99 Å). Sr3 has 8 Se at 3.18 to 3.92 Å [distorted SrSe₈ triangular dodecahedron]. Sn1 and Sn4 have 4 Se at 2.55 to 2.62 Å [SnSe₄ tetrahedron, angles 101 to 120°]. Sn2 has 3 Se (1 at 2.81 and 2 at 2.86 Å) [SnSe₃ trigonal pyramid]. Sn3 has 4 Se (3 at 2.81 to 2.89 and 1 at 3.47 Å) [SnSe₃ trigonal pyramid; 3 more Se at 4.03 to 4.13 Å]. Se1 has 2 Sn at 2.55 and 3.47 Å and 2 Sr at 3.14 and 3.18 Å. Se2 and Se7 have 2 Sn at 2.61 to 2.86 Å (82 to 104° apart) and 2 Sr at 3.34 to 3.49 Å. Se3, Se5, Se6 and Se8 have 2 Sn at 2.59 to 2.89 Å (81 to 91° apart) and 2 Sr (1 at 3.23 to 3.42 and 1 at 3.86 to 3.99 Å). Se4 has 1 Sn at 2.55 Å and 2 Sr at 3.18 and 3.20 Å. The shortest Sn–Sn distance is 3.58 Å and Sr–Sn 3.98 Å.", "DFT ends in this structure both from the starting structure and from a learned potential's guess.", "Formation energy: −0.804 eV per atom, from fcc Sr (space group Fm-3m, ferromagnetic in RPBE, unlike the real metal), grey Sn (space group Fd-3m) and trigonal Se (space group P3_121).", "Magnetism: no moments survive from a start with parallel spins.", "Band gap (RPBE): 1.46 eV, direct, at a point near k = (0, 0, 0.33). Here k is in the reciprocal axes of the conventional cell."]}, "run_times": {"this_calculation": ["The learned potential PET-MAD, first guess at the structure, which DFT may not use (56 atoms): 29 s on 4 vCPUs (AMD EPYC).", "RPBE single point, 3 runs (56 atoms): from 30 s (2×2×2 k-mesh, spin-polarised) to 44 s (3×3×3 k-mesh) on 16 vCPUs, summing to 1.8 min.", "RPBE relaxation, 3 runs (56 atoms): from 27 s (9 k-points, 2 steps) to 2.8 min (2×2×2 k-mesh, 11 steps) on 16 vCPUs (AMD EPYC), summing to 4.5 min.", "RPBE single point with band energies, 3 runs (56 atoms, 9 k-points): from 68 s (bands at 15 k-points) to 2.4 min (bands at 25 k-points) on 16 vCPUs (AMD EPYC), summing to 5.6 min.", "Together these used 3.2 vCPU-hours."]}}